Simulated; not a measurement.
{"formula": "AgFeCr2O8", "space_group": "P-3m1", "property": "Bader charges", "method": {"name": "r²SCAN+U (U = 2.5 eV on Fe and 1 eV on Cr), with Bader's analysis of the density", "program": "our DFT code", "known_error": "In our tests on over 100 crystals, our DFT code's and VASP's mean charges of an element differed by 0.01 e in the median, and by about 0.3 e at most, in perchlorates, where our DFT code's match a calculation with all the electrons."}, "notes": ["Sites are numbered by element in the order of the structure's list, and are given only where an element's atoms differ by 0.05 e or more.", "A Bader charge is not an oxidation state: in a salt it's usually smaller, and in an alloy it also counts how the atoms share the space.", "Our own script averages the atoms' charges, and gives any maximum of the density on a bond between two like atoms of a non-metal or metalloid to those atoms.", "The remaining notes are on the crystal's structure and ground state.", "In our tests on oxides, the gap in r²SCAN with a U missed measured ones by 0.5 eV on average, and was about as often too wide as too narrow.", "r²SCAN+U can choose the wrong magnetic order, or give one to a crystal that really has none."], "caution": "The crystal's structure or ground state is in some doubt; see the notes after the results.", "structure": {"cell": {"a": 5.475, "c": 6.312}, "sites": [["Ag", "1a", 0, 0, 0], ["Fe", "1b", 0, 0, 0.5], ["Cr", "2d", "1/3", "2/3", 0.2261], ["O", "2d", "1/3", "2/3", 0.9751], ["O", "6i", 0.1667, 0.8333, 0.3087]], "relaxed_in": "r²SCAN+U (U = 2.5 eV on Fe and 1 eV on Cr)", "starting_structure": "a calculated one from the Alexandria database"}, "values": {"mean_charges_e": {"Ag": 0.82, "Fe": 2.05, "Cr": 2.22, "O": -0.92}, "charges_of_unlike_sites_e": {"O1": -0.74, "O2": -0.97}, "mean_basin_volumes_Å3": {"Ag": 17.6, "Fe": 7.4, "Cr": 7.2, "O": 15.3}}, "ground_state": {"method": "r²SCAN+U", "program": "our DFT code", "energy_above_hull_meV_per_atom": 27, "magnetic_order": "ferromagnetic", "kind_of_order_is_decided_in_this_method": false}, "notes_on_the_results": {"notes": ["The remaining notes are on the crystal's structure and ground state.", "The magnetic order is undecided, since the lowest states are too close to rank with confidence."]}, "run_times": {"this_property": ["Our DFT code, r²SCAN+U single point with Bader charges (12 atoms, 288 k-points, spin-polarised): 37 s on 4 vCPUs (AMD EPYC)."]}}